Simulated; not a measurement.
{"formula": "InCrO4F", "space_group": "C2/m", "property": "effective masses", "method": {"name": "r²SCAN without spin–orbit coupling or phonons, as the bare bands' conductivity masses, averaged over each edge's carriers at 300 K", "program": "The DFT code and BoltzTraP2 26.3.1"}, "notes": ["A carrier's mass is the harmonic mean over directions.", "The distance to the next band is the least at one k-point, among the states within 0.1 eV of the edge.", "Coordinates of k are in the reciprocal axes of the conventional cell.", "The remaining notes are on the crystal's structure and ground state.", "In a chromate or an alkali metal's vanadate, the gap in r²SCAN can be too wide, as four were by 15 to 23% in our tests."], "caution": "Some of these results are doubtful; see the notes after them.", "structure": {"cell": {"a": 8.607, "b": 6.9, "c": 8.431, "beta": 119.31}, "sites": [["In", "4i", 0.1744, 0, 0.2082], ["Cr", "4i", 0.3528, 0, 0.6885], ["O", "4i", 0.1998, 0, 0.4724], ["O", "4i", 0.4515, 0, 0.2982], ["O", "8j", 0.1703, 0.3081, 0.2114], ["F", "4i", 0.1065, 0, 0.9325]], "relaxed_in": "r²SCAN", "starting_structure": "a calculated one from the Alexandria database"}, "values": {"electron_mass_mₑ": 3.7, "electron_masses_by_direction_mₑ": {"along b": 1.9, "normal to the bc plane": 5.3, "along c": 10}, "electron_density_of_states_mass_mₑ": 5.6, "effective_density_of_conduction_states_at_300_K_per_cm3": 3.3e+20, "conduction_bottom_at": "near k = (0.75, 0, −0.13)", "distance_to_the_next_conduction_band_eV": 0.36, "hole_mass_mₑ": 4.1, "hole_masses_by_direction_mₑ": {"along b": 2.9, "at 2° from the normal to the ab plane": 3.4, "at 2° from a": 12}, "hole_density_of_states_mass_mₑ": 4.5, "effective_density_of_valence_states_at_300_K_per_cm3": 2.4e+20, "valence_top_at": "Γ", "distance_to_the_next_valence_band_eV": 0.04}, "ground_state": {"method": "r²SCAN", "program": "dft", "energy_above_hull_meV_per_atom": 0, "magnetic_order": "none"}, "notes_on_the_results": {"on_the_method": {"known_error": "We have no test on bands as narrow as its electrons' and holes', whose masses depend strongly on the functional, and whose real carriers often hop as small polarons."}}, "run_times": {"this_property": ["r²SCAN single point with band energies, 4 runs (14 atoms, 48 k-points): from 7 s (bands at 72 k-points) to 13 s (bands at 320 k-points) on 16 vCPUs (AMD EPYC), summing to 44 s.", "r²SCAN single point with band energies, 2 runs (14 atoms, 48 k-points): 9 s (bands at 1 k-point) and 12 s (bands at 28 k-points) on 4 vCPUs (AMD EPYC).", "BoltzTraP2, band interpolation and Boltzmann transport (14 atoms, 9 bands, 354 irreducible k-points): 9 s on 4 vCPUs (AMD EPYC).", "Together these used 14 vCPU-minutes."]}}